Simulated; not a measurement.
{"formula": "NaAc2US6", "space_group": "R3", "property": "orbital make-up of the electronic states", "method": {"name": "r²SCAN+rVV10, with Löwdin's projections of the states", "program": "our DFT code", "known_error": "In our tests on 61 crystals, our DFT code and VASP agreed within 0.05 eV on a centre and 1 point on a share nine times in ten, but another choice of orbitals often changes a share by 10 to 60% of itself, and typically moves a centre by 0.1 eV, or by 0.3 for an early metal's d and 0.7 for a metal's p."}, "notes": ["Our DFT code projects the states on free atoms' orbitals, made orthogonal by Löwdin's method, and our own script averages over energy, so counts and shares are approximate.", "A shell's centre is the mean energy of the middle 80% of its filled states, over all its element's atoms, and its marks are the means around their 10% and 90% points. Its count includes its share of the bonds, so a formally empty shell has one too.", "In reality the 5f states of U are much changed by spin–orbit coupling and by correlation, which are left out, so their figures are only a rough guide.", "The shares of the highest filled and the lowest empty state are means over any states that are degenerate with them. Those within 0.3 eV can differ, since a flatter band nearby can outweigh that state.", "The rest of the states lies in shells that aren't named, such as most elements' outer s, or in no orbital, as between the atoms. Most metals' empty p shells aren't projected on, so their neighbours' counts and shares take in part of that weight.", "The d shells of Ac and U are wide enough to take in part of the neighbours' states, so their weight in the filled states can be too high.", "The f shell of Ac is empty in the free atom, so its count is mixed in from other states, and its weight in the filled states depends much on the projection.", "The remaining notes are on the crystal's structure and ground state.", "A partly filled 5f shell has several states in r²SCAN, and a calculation can end in one that is up to 0.1 eV per atom above the lowest, with another gap and another ranking of the magnetic orders.", "The ground state's moments on uranium are the spins alone, without the orbital moments that spin–orbit coupling brings. The real moments on uranium, and their order, may be quite different, or they may vanish.", "r²SCAN puts the filled 5f levels of uranium too high and the empty ones too low, so the real gap may be much wider than r²SCAN's.", "With spin–orbit coupling a gap in r²SCAN+rVV10 is usually too narrow, so it needn't be nearer the real one than the gap without.", "r²SCAN+rVV10 can choose the wrong magnetic order, or give one to a crystal that really has none."], "values": {"filled_shells": {"Ac 6d": {"electrons_per_atom": 1.6, "centre_eV": null, "lower_mark_eV": null, "upper_mark_eV": -1.4}, "Ac 5f": {"electrons_per_atom": 0.5, "centre_eV": -3.02, "lower_mark_eV": -11.4, "upper_mark_eV": -0.9}, "U 6d": {"electrons_per_atom": 2.7, "centre_eV": null, "lower_mark_eV": null, "upper_mark_eV": -2.0}, "U 5f": {"electrons_per_atom": 2.8, "centre_eV": -0.93, "lower_mark_eV": -2.2, "upper_mark_eV": 0.0}, "S 3p": {"electrons_per_atom": 4.6, "centre_eV": -2.01, "lower_mark_eV": -3.3, "upper_mark_eV": -0.9}}, "shares_within_0.3_eV_of_the_valence_band_top_percent": {"U 5f": 98, "S 3p": 1}, "shares_within_0.3_eV_of_the_conduction_band_bottom_percent": {"U 5f": 69, "S 3p": 20, "Ac 6d": 5, "Ac 5f": 2, "the rest": 4}, "shares_of_the_highest_filled_state_percent": {"U 5f": 97, "S 3p": 2}, "shares_of_the_lowest_empty_state_percent": {"U 5f": 72, "S 3p": 16, "Ac 6d": 4, "Ac 5f": 2, "U 6d": 1, "the rest": 5}}, "structure": {"cell": {"a": 7.271, "c": 17.701}, "sites": [["Na", "3a", 0, 0, 0], ["Ac", "3a", 0, 0, 0.221], ["Ac", "3a", 0, 0, 0.7297], ["U", "3a", 0, 0, 0.5079], ["S", "9b", 0.0393, 0.7397, 0.5986], ["S", "9b", 0.0637, 0.33, 0.0993]], "relaxed_in": "r²SCAN+rVV10", "starting_structure": "a calculated one from the Alexandria database"}, "ground_state": {"method": "r²SCAN+rVV10", "program": "our DFT code", "energy_above_hull_meV_per_atom": 90, "magnetic_order": "antiferromagnetic"}, "notes_on_the_results": {"notes": ["Part of Ac 6d lies far down, among the s bands, which pull its lower mark down to −11.5 eV, and can pull its centre too, which comes out at −3.70 eV, so neither is given as a value.", "Part of U 6d lies far down, among the s bands, which pull its lower mark down to −11.9 eV, and can pull its centre too, which comes out at −4.52 eV, so neither is given as a value.", "Energies are from the valence-band top, and states are counted down to −12 eV, or −17 for Ac 6d, U 6d and S 3p. A shell may have gaps between its marks, so its centre is a mean and needn't be a level. Weight in a distant band can pull a mark far out, and the centre too.", "The remaining notes are on the crystal's structure and ground state.", "The spins lie 7.2 Å or more apart and hardly couple, so they would be paramagnetic at all but the lowest temperatures."]}, "run_times": {"this_property": ["Our DFT code, r²SCAN+rVV10 single point with density of states (20 atoms, 4×4×4 k-mesh, 9×9×9 k-mesh for the density of states, spin-polarised): 7.2 min on 16 vCPUs (Intel Xeon)."]}}